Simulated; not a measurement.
{"formula": "Zr8C2N", "space_group": "C2/m", "property": "relaxed structure and formation energy", "method": {"name": "r²SCAN", "program": "dft", "known_error": "On alloys and other crystals with few anions or none in our tests, it missed measured formation enthalpies by 0.05 eV per atom and volumes by 1.5% on average. Its competing phases and elements may have used any of our builds. Put on one zero, their energies agreed within 0.13 meV per atom in nine of ten, but about one magnetic run in fifty ended in another state."}, "notes": ["A learned potential took the relaxation's first steps, and DFT finished it. No distortion of lower symmetry was looked for, except any that an order of spins or orbitals brings, so the crystal may be unstable against one.", "The hull is built from a list of measured and predicted phases of these elements, in the same method. Most of those were relaxed by a learned potential and then loosely by DFT, which in a few left the potential's cell as it was.", "In our tests the cohesive energies of 22 transition metals missed by 0.4 eV per atom on average, and a compound carries its elements' errors in proportion.", "The states at the Fermi level are averaged over about 0.1 eV.", "A label such as Zr1 counts that element's sites, in the structure's order.", "The formation energy is relative to ω-Zr (lower in r²SCAN than its usual form), graphite and N₂ molecules.", "Our list of phases has no other structure of this formula, so none was compared."], "values": {"formation_energy_eV_per_atom": -0.692, "energy_above_hull_meV_per_atom": 102, "cohesive_energy_eV_per_atom": 6.65, "band_gap_eV": 0.0, "states_at_fermi_level_per_eV_per_atom": 0.62, "unenhanced_sommerfeld_coefficient_mJ_per_K2_per_mol_of_atoms": 1.45, "density_g_per_cm3": 6.35, "volume_Å3_per_atom": 18.24, "magnetic_order": "none", "dimensions_of_bonding": 3, "is_polar": false, "nearest_neighbours_Å": {"Zr–C": 2.23, "Zr–N": 2.25}, "neighbours": {"Zr1": "1 C at 2.23 Å, 1 N at 2.25 Å (C–Zr–N 145°) and 10 Zr at 3.05 to 3.37 Å", "Zr2": "3 C (1 at 2.29, 1 at 2.47 and 1 at 2.50 Å) and 12 Zr at 3.15 to 3.43 Å", "Zr3": "1 C at 2.26 Å, 1 N at 2.27 Å (C–Zr–N 138°) and 11 Zr at 3.05 to 3.43 Å", "C": "6 Zr at 2.23 to 2.50 Å [CZr₆ octahedron, uneven bonds]", "N": "6 Zr (2 at 2.25 and 4 at 2.27 Å) [NZr₆ octahedron, angles 85 to 95°]"}, "lowest_mixture_of_other_formulas": [{"formula": "Zr6C3N", "space_group": "C2/m", "share_of_atoms": 0.606, "formation_energy_eV_per_atom": -1.103, "structure_is_from": "our own calculations"}, {"formula": "Zr", "share_of_atoms": 0.242}, {"formula": "Zr4N", "space_group": "Cmce", "share_of_atoms": 0.151, "formation_energy_eV_per_atom": -0.83, "structure_is_from": "Alexandria"}], "energy_above_that_mixture_meV_per_atom": 102}, "structure": {"cell": {"a": 10.449, "b": 7.726, "c": 4.971, "beta": 90.72}, "sites": [["Zr", "4i", 0.1755, 0, 0.7437], ["Zr", "4i", 0.3924, 0, 0.2483], ["Zr", "8j", 0.1025, 0.2082, 0.2404], ["C", "4i", 0.3887, 0, 0.7458], ["N", "2a", 0, 0, 0]], "relaxed_in": "r²SCAN", "before_relaxation": {"source": "a calculated one from the Alexandria database", "space_group": "C2/m", "cell": {"a": 10.479, "b": 7.768, "c": 4.969, "beta": 90.9}, "sites": [["Zr", "4i", 0.1746, 0, 0.742], ["Zr", "4i", 0.3924, 0, 0.2473], ["Zr", "8j", 0.1031, 0.2086, 0.2406], ["C", "4i", 0.3885, 0, 0.7449], ["N", "2a", 0, 0, 0]]}}, "notes_on_the_results": {"notes": ["Through their 1 C and 1 N, Zr1 and Zr3 each share corners with 10 Zr (Zr–N/C–Zr 85 to 180°). Through its 3 C, Zr2 shares edges with 2 Zr, and corners with 11 Zr (Zr–C–Zr 88 to 180°).", "No lower state came from starting with parallel or opposed spins."]}, "run_times": {"relaxation_and_ground_state": ["The learned potential PET-MAD, first guess at the structure, which DFT may not use (11 atoms): 14 s on 4 vCPUs (AMD EPYC).", "r²SCAN single point, 3 runs (11 atoms): from 7 s (192 k-points, light settings) to 20 s (50 k-points, spin-polarised) on 4 vCPUs (AMD EPYC), summing to 41 s.", "r²SCAN single point, 9 runs: from 9 s (11 atoms, 192 k-points, spin-polarised, light settings) to 21 s (22 atoms, 96 k-points, spin-polarised, light settings) on 16 vCPUs (AMD EPYC), summing to 2.2 min.", "r²SCAN relaxation (11 atoms, 192 k-points, 6 steps): 15 s on 16 vCPUs (AMD EPYC).", "r²SCAN single point with band energies (11 atoms, 240 k-points, bands at 326 k-points): 17 s on 16 vCPUs (AMD EPYC).", "Together these used 48 vCPU-minutes."]}}